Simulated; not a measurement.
{"formula": "Hf3Ni2IrGa3", "space_group": "P-62m", "property": "Mössbauer parameters", "of": {"nucleus": "193Ir"}, "method": {"name": "r²SCAN", "program": "dft", "known_error": "These runs use's own PAW data, which differ from the ground state's."}, "notes": ["Spin–orbit coupling is left out, which can move the gradients at and beside Hf and Ir. In our tests it moved some heavy elements' by next to nothing, and Bi's in Bi₂Se₃ by over half."], "values": {"sites": {"Ir": {"isomer_shift_mm_per_s": 0.72, "quadrupole_splitting_mm_per_s": 5.11, "Vzz_1e21_V_per_m2": 33.1, "asymmetry": 0, "Vzz_axis": "along c"}}}, "structure": {"cell": {"a": 6.949, "c": 3.406}, "sites": [["Hf", "3f", 0.3992, 0, 0], ["Ni", "2d", "1/3", "2/3", 0.5], ["Ir", "1a", 0, 0, 0], ["Ga", "3g", 0.7235, 0, 0.5]], "relaxed_in": "r²SCAN", "starting_structure": "a calculated one from the Open Quantum Materials Database"}, "ground_state": {"method": "r²SCAN", "program": "dft", "energy_above_hull_meV_per_atom": 58, "magnetic_order": "none"}, "notes_on_the_results": {"notes": ["The parameters are for atoms at rest. Velocities are for the γ ray of 73 keV. The splitting has the sign of eQVzz, for the ground level's tabulated quadrupole moment Q of +751 mb (Stone, IAEA, INDC(NDS)-0833, 2021).", "By Löwdin's projections in the DFT code, Ir's d orbitals hold 8.03 electrons, and dxy + dx²−y² − (dxz + dyz)/2 − dz² is −0.01, with z along the axis of Vzz. These counts move charge from anions to cations, so they compare only between sites with like neighbours, and to about 0.03 electron. A positive imbalance makes Vzz more positive, but uneven p orbitals, which aren't counted, often outweigh it.", "The isomer shift is against Ir metal, from the density at the nucleus by a straight line that is fitted to the measured shifts of 7 sites. So few sites make the known error itself unsure, and five of them are complex ions, which we calculated in salts of our own choice."]}, "run_times": {"this_property": ["r²SCAN single point with electric field gradients (9 atoms, 3,456 k-points): 2.9 min on 4 vCPUs (Intel Xeon).", "r²SCAN single point with electric field gradients on a coarser k-mesh as a check (9 atoms, 1,539 k-points): 1.9 min on 4 vCPUs (Intel Xeon).", "r²SCAN single point (9 atoms, 735 k-points): 45 s on 4 vCPUs (AMD EPYC).", "Together these used 22 vCPU-minutes."]}}